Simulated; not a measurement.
{"formula": "MgPd3Pt2", "space_group": "P2_1/m", "property": "orbital make-up of the electronic states", "method": {"name": "r²SCAN, with Löwdin's projections of the states", "program": "our DFT code", "known_error": "In our tests on 61 crystals, our DFT code and VASP agreed within 0.05 eV on a centre and 1 point on a share nine times in ten, but another choice of orbitals often changes a share by 10 to 60% of itself, and typically moves a centre by 0.1 eV, or by 0.3 for an early metal's d and 0.7 for a metal's p."}, "notes": ["Our DFT code projects the states on free atoms' orbitals, made orthogonal by Löwdin's method, and our own script averages over energy, so counts and shares are approximate.", "A shell's centre is the mean energy of the middle 80% of its filled states, over all its element's atoms, and its marks are the means around their 10% and 90% points. Its count includes its share of the bonds, so a formally empty shell has one too.", "Energies are from the Fermi level, and states are counted down to −12 eV. A shell may have gaps between its marks, so its centre is a mean and needn't be a level. Weight in a distant band can pull a mark far out, and the centre too.", "Densities of states are of both spins, and are converged to about 5%, except beside narrow peaks and in dips. Those at the Fermi level are averaged over about 0.1 eV, so beside a steep edge they take in its tail.", "The rest of the states lies in shells that aren't named, such as most elements' outer s, or in no orbital, as between the atoms. Most metals' empty p shells aren't projected on, so their neighbours' counts and shares take in part of that weight.", "These states are calculated without spin–orbit coupling, which would split Pt 5d."], "values": {"filled_shells": {"Pd 4d": {"electrons_per_atom": 9.4, "centre_eV": -2.64, "lower_mark_eV": -4.8, "upper_mark_eV": -0.7}, "Pt 5d": {"electrons_per_atom": 9.1, "centre_eV": -3.03, "lower_mark_eV": -5.2, "upper_mark_eV": -0.7}}, "states_at_the_fermi_level_per_eV_per_atom": 0.89, "mean_states_per_eV_per_atom_in_ranges_from_the_fermi_level": {"−1.5 to 0 eV": 1.4, "−0.3 to 0 eV": 1.08, "0 to 0.3 eV": 0.67, "0 to 1.5 eV": 0.38}, "shares_at_the_fermi_level_percent": {"Pd 4d": 52, "Pt 5d": 38, "the rest": 10}, "states_at_the_fermi_level_per_eV_per_atom_of_its_element": {"Pd 4d": 0.92, "Pt 5d": 1.01}}, "structure": {"cell": {"a": 5.507, "b": 2.791, "c": 11.799, "beta": 90.53}, "sites": [["Mg", "2e", 0.1272, 0.25, 0.2499], ["Pd", "2e", 0.1249, 0.25, 0.918], ["Pd", "2e", 0.6238, 0.25, 0.5868], ["Pd", "2e", 0.6324, 0.25, 0.251], ["Pt", "2e", 0.122, 0.25, 0.5832], ["Pt", "2e", 0.6252, 0.25, 0.9111]], "relaxed_in": "r²SCAN", "starting_structure": "a calculated one from the Alexandria database"}, "ground_state": {"method": "r²SCAN", "program": "our DFT code", "energy_above_hull_meV_per_atom": 49, "magnetic_order": "none"}, "notes_on_the_results": {"notes": ["Within 1.5 eV of the Fermi level the density of states, per eV and atom and averaged over about 0.1 eV, is highest (1.64) at −1.05 eV. Within 1.5 eV of the Fermi level it is lowest (0.27) at the upper end of that range."]}, "run_times": {"this_property": ["Our DFT code, r²SCAN single point with density of states (12 atoms, 273 k-points, 1,656-point k-mesh for the density of states): 51 s on 16 vCPUs (AMD EPYC)."]}}